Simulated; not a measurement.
{"formula": "Y2Ru3PtSi4", "space_group": "P-4m2", "property": "optical response and colour of a metal", "method": {"name": "r²SCAN", "program": "dft", "known_error": "In our tests on 21 metals, its reflectance near 633 nm missed the measured one by 4 percentage points in the median, but by 19 to 28 in copper, TiN and AuAl₂, and in an earlier test by 38 in VN."}, "notes": ["The spectrum is that of independent particles, without local fields or spin–orbit coupling. The free electrons' damping isn't calculated, but taken as 0.1 eV. The transitions between bands are smeared by 0.1 eV, and their lifetimes, which would smooth peaks and dips, are left out.", "A reflectance is a flat surface's at normal incidence, and the colour is that of its mirror reflection in daylight. They and ε are means over polarisations. The film is free-standing and has that mean ε, and the sunlight is AM1.5G. The sphere is far smaller than the wavelength, and a value for a range is a mean over photon energy. The dip is the lowest clear local minimum from 390 to 750 nm, and its place is only rough.", "The lowest plasmon is taken as the first energy at which ε₁ rises through zero with an ε₂ under 2, or under 5 if that zero is sharp. The strongest peak of energy loss can lie far higher. Over 8 eV ε₁ often grazes zero, so the plasmon can be many eV wide, and another zero could have counted. Its energy hasn't been tested against measurement."], "values": {"unscreened_plasma_energy_of_free_electrons_eV": 3.95, "least_unscreened_plasma_energy_over_polarisations_eV": 3.64, "polarisation_of_plasmon_and_onset": "along c", "lowest_plasmon_eV": 17.79, "interband_onset_eV": null, "reflectance_percent": {"450 nm": 41, "550 nm": 49, "633 nm": 48, "650 nm": 49}, "permittivity_at_633_nm": {"ε1": 4.8, "ε2": 15}, "dip_in_reflectance": {"wavelength_nm": 580, "reflectance_percent": 45}, "interband_ε2": {"0.5 eV": 49, "0.75 eV": 32, "1 eV": 32, "1.25 eV": 20, "1.5 eV": 14, "2 eV": 15, "3 eV": 9.2, "5 eV": 8.5}, "colour_CIELAB": {"L*": 75, "a*": -6, "b*": 7, "C*": 10}, "sunlight_absorbed_by_an_opaque_piece_percent": 46, "daylight_through_a_10_nm_film_percent": 27, "width_of_hyperbolic_range_eV": 0.0, "absorption_of_a_small_sphere_in_water_um2_per_um3": {"400 to 700 nm": 19, "700 to 1350 nm": 6.5}, "mean_interband_ε2_from_800_to_2500_nm": 27}, "structure": {"cell": {"a": 4.114, "c": 9.775}, "sites": [["Y", "2g", 0, 0.5, 0.2427], ["Ru", "1a", 0, 0, 0], ["Ru", "1b", 0.5, 0.5, 0], ["Ru", "1c", 0.5, 0.5, 0.5], ["Pt", "1d", 0, 0, 0.5], ["Si", "2g", 0, 0.5, 0.6294], ["Si", "2g", 0, 0.5, 0.8827]], "relaxed_in": "r²SCAN", "starting_structure": "a guess, made by putting other elements into another crystal's structure, and relaxing or resizing it with learned potentials"}, "ground_state": {"method": "r²SCAN", "program": "dft", "energy_above_hull_meV_per_atom": 0, "magnetic_order": "none"}, "notes_on_the_results": {"notes": ["The free electrons' plasma energy is 3.95 eV (3.6 across c and 4.5 along c). The plasmon is given for light polarised along c, where the crystal conducts best. That polarisation's ε₁ first rises through zero at 2.09 eV, but with an ε₂ of 6.6 that is too damped to count as a plasmon. The lowest zero that is sharp, or has little loss, is the plasmon at 17.79 eV.", "Up to 8 eV, the mean ε₂ of the transitions between bands has a local peak of 18 at 2.2 eV. For light polarised along c, the ε₂ of the transitions between bands is already over 1 at 0.3 eV, the lowest energy that is looked at, so no onset is given. A clear window, in which it stays under 1 just above the plasmon, is looked for only where the plasmon lies under 5 eV.", "At 633 nm, by axis, ε is 8.8 + 19i across c and −3.1 + 7.1i along c.", "Between 0.5 and 5 eV, a small sphere of it in water absorbs with its most prominent peak at 2.02 eV, where its cross-section for each volume is 16 μm² per μm³ and ε is −1.9 + 6.7i for the polarisation that absorbs most. By 5 eV that cross-section has risen further, to 43. The sphere's plasmon needs ε₁ near −3.5 and a small ε₂.", "From 1.07 eV to 2.09 eV, ε₁ is negative for one polarisation and positive for another, and that is the widest of several such stretches. But to count as hyperbolic it has to be larger in size than ε₂ in both, and no such range is 0.05 eV wide. Within that stretch it comes nearest at 1.80 eV, where ε is 9.6 + 16i across c and −5.8 + 7.4i along c."]}, "run_times": {"this_property": ["r²SCAN single point with independent-particle optics (10 atoms, 384 k-points, 192-point k-mesh for the optics, 134 bands, k·p interpolation between the k-points): 76 s on 4 vCPUs (AMD EPYC)."]}}